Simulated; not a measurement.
{"title": "SiH₃* → SiH₂* + H*, at the two atoms of one dimer (Si–SiH₃ and bare Si) on otherwise H-covered 3C-SiC(001)-2×1", "sort": "decomposition of an adsorbed fragment", "process": "epitaxy on 3C-SiC from the vapour, or its doping, pretreatment or contamination", "equation": "SiH₃* → SiH₂* + H*", "surface": "H-covered 3C-SiC(001)-2×1: rows of dimers, eight to a cell, on the face that ends in Si. Each dangling bond bears H, except at the reacting site. The site is the two atoms of one dimer (Si and Si), of which the first bears SiH₃ and the second nothing. What it costs to uncover a site isn't counted. In the equation, * marks a group on the surface.", "series": [{"series": "decomposition of an adsorbed fragment, as the reaction changes (crystal: 3C-SiC; face: (001)-2×1; cover of the other sites: H; site: the two atoms of one dimer; other atom's group: nothing)", "what_changes": "the reaction", "here": "SiH₃* → SiH₂* + H*, at the two atoms of one dimer (Si–SiH₃ and bare Si)"}, {"series": "decomposition of an adsorbed fragment, as the crystal changes (reaction: SiH₃* → SiH₂* + H*; face: (001)-2×1; cover of the other sites: H; site: the two atoms of one dimer; other atom's group: nothing)", "what_changes": "the crystal", "here": "3C-SiC, at the two atoms of one dimer (Si–SiH₃ and bare Si)"}], "method": {"slab": "The slab has 7 atomic layers, and was built at the bulk's r²SCAN+rVV10 lattice constants. Its lowest two layers are held, as is the underside's ending of H on dimers. The top's reconstruction and cover were chosen, and weren't tested against others. For this record DFT relaxed all but the 48 held atoms of the slab's 146 (Si₆₅C₄₈H₃₃), in a periodic cell of 12.31 by 12.31 Å at 90° (1.52 nm²) that is 25 Å high.", "dft": "Plane-wave PAW DFT in our DFT code, with a cutoff of 510 eV (around which the plane waves fade out), a 2×2 mesh of k-points shifted from Γ by 0.5 and 0.5 of a step, Gaussian smearing of 0.02 eV and a dipole correction. Structures were converged on r²SCAN+rVV10's own forces, to 0.03 eV/Å unless a doubt says otherwise, by our optimiser, in which a learned potential only chooses the next point. Each energy is then a single point with a search for lower electronic states, magnetic ones included. The values in HSE06-D3(BJ), rev-vdW-DF2, RPBE and ωB97M-V are such single points on r²SCAN+rVV10's structures, and not those methods' own minima or saddles. RPBE has no dispersion term, so can put a state that dispersion binds, as it does a large adsorbed molecule, far too high.", "search": "Paths were searched with the potential PET-MAD (PET-MAD-S 1.6, learned from r²SCAN without spin), with D3(BJ) added. From 1 choice of reacting atoms it relaxed 98 poses with the bonds half made, tried to climb from 4 of them to saddles, and drove the bonds from 10 other starts, and found 14 paths, repeats included. 2 of the lowest paths were then tried in DFT. The record gives one that runs downhill from the gas if there is one, and otherwise the lowest, preferring those without side reactions. Each saddle has a negative curvature in DFT, and was followed down on both sides. A lower path, or another reaction altogether, may exist.", "zero_point_terms": "They are harmonic, from the vibrations of 10 atoms at and around the reacting bonds, with all the others held. Each is for r²SCAN+rVV10's own states, and needn't suit a method whose value is between others.", "warnings": "The optimiser's points go through the program's interface for dynamics, which can warn of a trajectory's energy whenever the search jumps to an unrelated structure. A real change of electronic state at a given structure shows against its single point, and is then listed as a doubt."}, "known_errors": ["This sort of step missed our check against measurements. Against a barrier that we estimated from the measured lifetime of SiH₃ on Si(001) and an assumed prefactor, with zero-point terms added and the lowest of our mechanisms, r²SCAN+rVV10 was 0.34 eV too low (36% of its size). On the same structures the error was 0.34 eV (37%) in HSE06-D3(BJ), 0.53 eV (56%) in rev-vdW-DF2, 0.40 eV (43%) in RPBE.", "In 94 random steps of this kind, a second search with two to four times the tries found a path more than 0.1 eV lower, or one with no barrier, in 6, where barriers averaged 1.0 eV. Six slower ones hadn't ended, and neither search can find a mechanism that wasn't among its routes.", "On our structures, mostly of non-metals, VASP's single points repeated 133 of r²SCAN+rVV10's barriers to 0.008 eV on average (1% of their mean size), and 159 reaction energies to 0.012 eV (1%). A finer k-mesh moved such values by under 0.01 eV on average (under 1%), and by 0.17 eV at most.", "Energies are electronic ones, extrapolated to no smearing, with no zero-point, thermal or entropy terms and no spin–orbit coupling. They hold for this slab and coverage, and the slab's size wasn't varied for this case."], "reacting_bonds": {"site_and_mechanism": "the group's H moves to a surface Si atom that is bonded to its site", "bonds_to_form": ["H145–Si12"], "bonds_to_break": ["Si143–H145"]}, "outcome": "One saddle was found on the path.", "values": [{"quantity": "barrier", "definition": "The energy of the saddle less that of the surface before the step.", "eV": {"r²SCAN+rVV10": 1.12, "HSE06-D3(BJ)": 1.13, "rev-vdW-DF2": 1.08, "RPBE": 1.08, "ωB97M-V": 1.3}, "agreement": "The slab's 4 methods with dispersion span 0.22 eV, or 20% of r²SCAN+rVV10's value.", "zero_point_term_to_add_eV": {"r²SCAN+rVV10": -0.11}}, {"quantity": "reverse barrier", "definition": "The energy of the saddle less that of the path's end.", "eV": {"r²SCAN+rVV10": 1.08, "HSE06-D3(BJ)": 1.16, "rev-vdW-DF2": 0.99, "RPBE": 1.0, "ωB97M-V": 1.27}, "agreement": "The slab's 4 methods with dispersion span 0.28 eV, or 26% of r²SCAN+rVV10's value.", "zero_point_term_to_add_eV": {"r²SCAN+rVV10": -0.07}}, {"quantity": "reaction energy", "definition": "The energy of the path's end less that of the surface before the step. It's negative where the step releases energy. The product is the minimum in which this path ends, and may not be the lowest.", "eV": {"r²SCAN+rVV10": 0.05, "HSE06-D3(BJ)": -0.03, "rev-vdW-DF2": 0.09, "RPBE": 0.09, "ωB97M-V": 0.03}, "agreement": "The slab's 4 methods with dispersion lie on both sides of zero, and span 0.12 eV. RPBE, without dispersion, has the same sign as r²SCAN+rVV10.", "zero_point_term_to_add_eV": {"r²SCAN+rVV10": -0.03}}], "rate_constants": {"about": "log₁₀ of rates in s⁻¹ over one saddle at one site, by harmonic transition-state theory. Each takes its method's energies, and r²SCAN+rVV10's quantum vibrations of the atoms that the zero-point terms cover, with those under 50 cm⁻¹ raised to that. The spread is that of the methods with dispersion. It isn't the whole error, since tunnelling, other paths, anharmonic motion and the other atoms' entropy are left out. None is given where a barrier is too low for the theory, or from a molecule that the method binds by under 3kT. They haven't been checked against measurements, and aren't rates of growth or etching.", "tables": [{"of": "From the surface before the step over the saddle.", "rates": [{"celsius": 1100, "log10_per_second": {"r²SCAN+rVV10": 9.2, "HSE06-D3(BJ)": 9.2, "rev-vdW-DF2": 9.4, "RPBE": 9.3, "ωB97M-V": 8.6}, "spread_in_decades": 0.8}, {"celsius": 1350, "log10_per_second": {"r²SCAN+rVV10": 9.8, "HSE06-D3(BJ)": 9.8, "rev-vdW-DF2": 9.9, "RPBE": 9.9, "ωB97M-V": 9.3}, "spread_in_decades": 0.6}, {"celsius": 1600, "log10_per_second": {"r²SCAN+rVV10": 10.3, "HSE06-D3(BJ)": 10.2, "rev-vdW-DF2": 10.4, "RPBE": 10.4, "ωB97M-V": 9.8}, "spread_in_decades": 0.6}]}, {"of": "Backwards from the path's end over the saddle.", "rates": [{"celsius": 1100, "log10_per_second": {"r²SCAN+rVV10": 8.8, "HSE06-D3(BJ)": 8.6, "rev-vdW-DF2": 9.2, "RPBE": 9.2, "ωB97M-V": 8.2}, "spread_in_decades": 1.0}, {"celsius": 1350, "log10_per_second": {"r²SCAN+rVV10": 9.4, "HSE06-D3(BJ)": 9.2, "rev-vdW-DF2": 9.7, "RPBE": 9.7, "ωB97M-V": 8.8}, "spread_in_decades": 0.9}, {"celsius": 1600, "log10_per_second": {"r²SCAN+rVV10": 9.9, "HSE06-D3(BJ)": 9.7, "rev-vdW-DF2": 10.1, "RPBE": 10.1, "ωB97M-V": 9.4}, "spread_in_decades": 0.7}]}]}, "states": {"about": "All of these are r²SCAN+rVV10's, unless a key names another method. An atom's number is its place in the cell, and a bonded neighbour is any atom within about 1.3 times the sum of the covalent radii, which at a saddle can be a mere contact. Energies count from the surface before the step, with any arriving gas far away. An imaginary wavenumber is from DFT's curvature along a direction that the optimiser's model gave, so its size is a lower limit. Stiff vibrations are the harmonic ones above 1300 cm⁻¹, of the atoms around the reacting bonds alone. Bader's charges are left out where their basins were doubtful, and on a slab with covalent bonds between like atoms, where their signs can mislead. Löwdin's are on another scale, and are too positive by the electrons that their orbitals miss, as their mean shows. Atoms' moments are Hirshfeld's. A slab's gap and edges are those of the whole thin slab at its k-points, surface states and underside included, so they aren't the material's own. Those points omit Γ, so they can overstate even the slab's gap, and serve only to compare states. The dipole is the whole cell's, and is positive where its positive end is on top.", "in_order": [{"state": "the surface before the step", "is": "a minimum", "energy_eV": 0.0, "lengths_Å": {"H145–Si12": 3.64, "Si143–H145": 1.49}, "stiff_vibrations_per_cm": [2192, 2221, 2228], "bonded_neighbours_Å": {"Si12": "C24 1.89, C28 1.89, Si11 2.40", "Si143": "H144 1.48, H146 1.48, H145 1.49, Si11 2.37", "H145": "Si143 1.49"}, "loewdin_charges_e": {"Si12": 0.5, "Si143": 0.36, "H145": -0.07, "mean of all atoms": 0.04}, "moments_muB": {"cell": 1.0, "Si12": 0.58}, "gap_eV": {"r²SCAN+rVV10": 1.61, "HSE06-D3(BJ)": 2.0}, "band_edges_from_the_vacuum_eV": {"r²SCAN+rVV10": {"highest_filled": -5.07, "lowest_empty": -3.46}, "HSE06-D3(BJ)": {"highest_filled": -5.3, "lowest_empty": -3.3}}, "dipole_e_Å": 0.09}, {"state": "the path's start", "is": "a minimum", "energy_eV": 0.01, "lengths_Å": {"H145–Si12": 3.54, "Si143–H145": 1.49}}, {"state": "the saddle", "is": "a saddle", "energy_eV": 1.12, "lengths_Å": {"H145–Si12": 1.77, "Si143–H145": 1.78}, "angles_deg": {"Si143–H145–Si12": 110}, "imaginary_wavenumber_per_cm": 1134, "stiff_vibrations_per_cm": [2100, 2182], "bonded_neighbours_Å": {"Si12": "H145 1.77, C28 1.88, C24 1.88, Si11 2.35, Si143 2.91", "Si143": "H144 1.49, H146 1.50, H145 1.78, Si11 2.32, Si12 2.91", "H145": "Si12 1.77, Si143 1.78"}, "loewdin_charges_e": {"Si12": 0.6, "Si143": 0.31, "H145": -0.06, "mean of all atoms": 0.04}, "moments_muB": {"cell": 1.0, "Si143": 0.34, "Si12": 0.28}, "gap_eV": {"r²SCAN+rVV10": 1.25, "HSE06-D3(BJ)": 1.58}, "dipole_e_Å": 0.12}, {"state": "the path's end", "is": "a minimum", "energy_eV": 0.05, "lengths_Å": {"H145–Si12": 1.49, "Si143–H145": 3.6}, "stiff_vibrations_per_cm": [2191, 2199, 2218], "bonded_neighbours_Å": {"Si12": "H145 1.49, C24 1.88, C28 1.88, Si11 2.38", "Si143": "H146 1.48, H144 1.49, Si11 2.31", "H145": "Si12 1.49"}, "loewdin_charges_e": {"Si12": 0.66, "Si143": 0.23, "H145": -0.08, "mean of all atoms": 0.04}, "moments_muB": {"cell": 1.0, "Si143": 0.71}, "gap_eV": {"r²SCAN+rVV10": 1.97, "HSE06-D3(BJ)": 2.37}, "dipole_e_Å": 0.12}]}, "structures": {"about": "Positions in Å of the reacting groups and the atoms that hold them, with the vacuum along +z. The slab is periodic in its plane, so two bonded atoms may be printed a cell apart. The minima and saddles are r²SCAN+rVV10's.", "the path's start": "Si11 6.51 6.16 13.82; Si12 8.90 6.15 13.77; C24 9.22 4.60 12.75; C28 9.22 7.71 12.75; Si143 6.18 6.26 16.14; H144 6.69 4.97 16.68; H145 7.10 7.33 16.59; H146 4.84 6.52 16.72", "the saddle": "Si11 6.51 6.16 13.75; Si12 8.86 6.15 13.74; C24 9.24 4.59 12.76; C28 9.22 7.72 12.77; Si143 7.04 6.33 16.00; H144 7.37 4.94 16.42; H145 8.72 6.55 15.45; H146 6.26 6.99 17.11", "the path's end": "Si11 6.51 6.16 13.82; Si12 8.90 6.15 13.77; C24 9.22 4.60 12.75; C28 9.22 7.71 12.76; Si143 6.14 6.25 16.09; H144 7.16 5.45 16.83; H145 9.59 6.15 15.08; H146 4.84 6.22 16.81"}, "run_times": ["relaxations with the learned potential PET-MAD and D3(BJ) (146 atoms): 39 s on 8 vCPUs (Intel Xeon).", "search for the step's paths with the learned potential PET-MAD and D3(BJ) (146 atoms): 1,055 s on 16 vCPUs (AMD EPYC).", "r²SCAN+rVV10 relaxation in our DFT code, with the learned potential PET-MAD choosing the steps (146 atoms): 186 s on 16 vCPUs (AMD EPYC).", "r²SCAN+rVV10 single point in our DFT code, with a search for lower electronic states, 4 runs (146 atoms): 191 to 447 s each on 16 vCPUs (AMD EPYC, AMD EPYC 9755, Intel Xeon).", "r²SCAN+rVV10 search for saddles and their ends in our DFT code, with the learned potential PET-MAD choosing the steps (146 atoms): 3,024 s on 16 vCPUs (Intel Xeon).", "rev-vdW-DF2 single point in our DFT code, with a search for lower electronic states (146 atoms): 139 s on 16 vCPUs (AMD EPYC).", "RPBE single point in our DFT code, with a search for lower electronic states (146 atoms): 94 s on 16 vCPUs (AMD EPYC).", "HSE06-D3(BJ) single point in our DFT code, with a search for lower electronic states (146 atoms): 20 s on one H100.", "ωB97M-V single point in our DFT code, with a search for lower electronic states (146 atoms): 66 s on one H100.", "rev-vdW-DF2 single points on 2 structures in our DFT code, with a search for lower electronic states (146 atoms): 466 s on 16 vCPUs (Intel Xeon).", "RPBE single points on 2 structures in our DFT code, with a search for lower electronic states (146 atoms): 169 s on 16 vCPUs (AMD EPYC).", "HSE06-D3(BJ) single points on 2 structures in our DFT code, with a search for lower electronic states (146 atoms): 37 s on one H100.", "ωB97M-V single points on 2 structures in our DFT code, with a search for lower electronic states (146 atoms): 135 s on one H100.", "r²SCAN+rVV10 force constants by finite differences in our DFT code, 3 runs (146 atoms): 1,905 to 2,234 s each on 16 vCPUs (Intel Xeon, Intel Xeon 6975P-C)."]}